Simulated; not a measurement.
{"formula": "CaIn2I2Br2", "space_group": "C2/m", "property": "relaxed structure and formation energy", "method": {"name": "r²SCAN+rVV10", "program": "our DFT code"}, "notes": ["A learned potential took the relaxation's first steps, and DFT finished it. No distortion of lower symmetry was looked for, except any that an order of spins or orbitals brings, so the crystal may be unstable against one.", "The values with spin–orbit coupling rest on a further run, with no atom moved. All the others leave it out. In our tests on six compounds, our DFT code and VASP differed by 0.01 eV per atom on average in the coupling's effect on the formation energy.", "The hull is built from a list of measured and predicted phases of these elements, in the same method. Most of those were relaxed by a learned potential and then loosely by DFT, which in a few left the potential's cell as it was.", "The formation energy is relative to fcc Ca, fcc In, solid I₂ and solid Br₂.", "Our list of phases has no other structure of this formula, so none was compared.", "The gap of a halide in r²SCAN+rVV10 is typically 25 to 35% too narrow, by our tests."], "structure": {"cell": {"a": 15.297, "b": 4.46, "c": 8.941, "beta": 121.74}, "sites": [["Ca", "2a", 0, 0, 0], ["In", "4i", 0.1291, 0, 0.5575], ["I", "4i", 0.4468, 0, 0.1872], ["Br", "4i", 0.2056, 0, 0.2944]], "relaxed_in": "r²SCAN+rVV10", "before_relaxation": {"source": "a calculated one from the Alexandria database", "space_group": "C2/m", "cell": {"a": 16.036, "b": 4.555, "c": 8.881, "beta": 120.8}, "sites": [["Ca", "2a", 0, 0, 0], ["In", "4i", 0.1383, 0, 0.5667], ["I", "4i", 0.4625, 0, 0.2081], ["Br", "4i", 0.2009, 0, 0.2788]]}}, "values": {"formation_energy_eV_per_atom": -1.208, "energy_above_hull_meV_per_atom": 75, "cohesive_energy_eV_per_atom": 3.12, "band_gap_eV": 2.82, "gap_is_direct": false, "least_direct_gap_eV": 3.09, "density_g_per_cm3": 4.37, "volume_Å3_per_atom": 37.06, "magnetic_order": "none", "formation_energy_with_spin_orbit_eV_per_atom": -1.195, "band_gap_with_spin_orbit_eV": 2.78, "least_direct_gap_with_spin_orbit_eV": 2.99, "dimensions_of_bonding": 3, "is_polar": false, "nearest_neighbours_Å": {"Ca–Br": 2.85, "In–Br": 3.1, "Ca–I": 3.14}, "neighbours": {"Ca": "2 Br at 2.85 Å (180° apart) and 4 I at 3.14 Å [CaBr₂I₄ octahedron]", "In": "3 Br (2 at 3.10 and 1 at 3.13 Å) and 1 In at 3.52 Å [InBr₃, with angles of 77 and 92°]", "I": "2 Ca at 3.14 Å (90° apart)", "Br": "1 Ca at 2.85 Å and 3 In (2 at 3.10 and 1 at 3.13 Å)"}, "lowest_mixture_of_other_formulas": [{"formula": "InI", "space_group": "Cmcm", "share_of_atoms": 0.571, "formation_energy_eV_per_atom": -0.522, "structure_is_from": "the Materials Project"}, {"formula": "CaBr2", "space_group": "R-3m", "share_of_atoms": 0.429, "formation_energy_eV_per_atom": -2.298, "structure_is_from": "Alexandria"}], "energy_above_that_mixture_meV_per_atom": 75}, "notes_on_the_results": {"notes": ["Through its 4 I and 2 Br, Ca shares edges with 2 Ca, and corners with 6 In. Through its 3 Br, In shares edges with 2 In, and corners with 3 Ca and 2 In (In–Br–In 92°).", "The crystal's strongest bonds, judged by their lengths, formed layers before its relaxation, and now form a three-dimensional network. A bond that joins them, In–In, has shortened from 3.96 to 3.52 Å.", "The CaBr₂ in the mixture lies 7 meV per atom below a measured form, which is in space group Pnnm (COD 4031227).", "No moments survive from a start with parallel spins.", "The band gap is indirect, from a point near k = (0, 0.23, 0) to the zone-boundary point k = (0, 0, 0.5). The least direct gap lies at a point near k = (0.18, 0, −0.52). Here k is in the reciprocal axes of the conventional cell."], "on_the_method": {"known_error": "On compounds with a large volume per atom in our tests, it missed measured formation enthalpies by 0.06 eV per atom and volumes by 1.7% on average. Its competing phases and elements may have used any of our builds. Put on one zero, their energies agreed within 0.13 meV per atom in nine of ten, but about one magnetic run in fifty ended in another state."}}, "run_times": {"relaxation_and_ground_state": ["The learned potential PET-MAD, first guess at the structure, which DFT may not use (7 atoms): 12 s on 4 vCPUs (Intel Xeon).", "Our DFT code, r²SCAN+rVV10 single point, 2 runs (7 atoms): 11 s (36 k-points) and 27 s (45 k-points, spin-polarised) on 4 vCPUs (Intel Xeon).", "Our DFT code, r²SCAN+rVV10 relaxation (7 atoms, 45 k-points, 7 steps): 36 s on 4 vCPUs (Intel Xeon).", "Our DFT code, r²SCAN+rVV10 relaxation (7 atoms, 144 k-points, 4 steps): 10 s on 16 vCPUs (Intel Xeon).", "Our DFT code, r²SCAN+rVV10 single point with band energies (7 atoms, 45 k-points, bands at 106 k-points): 5 s on 16 vCPUs (AMD EPYC).", "Our DFT code, r²SCAN+rVV10 single point with band energies, 3 runs (7 atoms, 45 k-points): from 18 s (bands at 12 k-points) to 27 s (bands at 47 k-points) on 4 vCPUs (Intel Xeon), summing to 71 s.", "Our DFT code, r²SCAN+rVV10+SOC single point with band energies (7 atoms, 36 k-points, bands at 13 k-points): 12 s on 16 vCPUs (Intel Xeon).", "Together these used 18 vCPU-minutes."]}}